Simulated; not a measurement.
{"formula": "SrY2S4", "space_group": "I-42d", "property": "orbital make-up of the electronic states", "method": {"name": "r²SCAN, with Löwdin's projections of the states", "program": "our DFT code", "known_error": "In our tests on 61 crystals, our DFT code and VASP agreed within 0.05 eV on a centre and 1 point on a share nine times in ten, but another choice of orbitals often changes a share by 10 to 60% of itself, and typically moves a centre by 0.1 eV, or by 0.3 for an early metal's d and 0.7 for a metal's p."}, "notes": ["Our DFT code projects the states on free atoms' orbitals, made orthogonal by Löwdin's method, and our own script averages over energy, so counts and shares are approximate.", "A shell's centre is the mean energy of the middle 80% of its filled states, over all its element's atoms, and its marks are the means around their 10% and 90% points. Its count includes its share of the bonds, so a formally empty shell has one too.", "Energies are from the valence-band top, and states are counted down to −17 eV. A shell may have gaps between its marks, so its centre is a mean and needn't be a level. Weight in a distant band can pull a mark far out, and the centre too.", "The shares of the highest filled and the lowest empty state are means over any states that are degenerate with them. Those within 0.3 eV can differ, since a flatter band nearby can outweigh that state.", "The rest of the states lies in shells that aren't named, such as most elements' outer s, or in no orbital, as between the atoms. Most metals' empty p shells aren't projected on, so their neighbours' counts and shares take in part of that weight.", "The empty d shell of Sr is projected on for the shares, and not for the counts.", "The d shells of Sr and Y are wide enough to take in part of the neighbours' states, so their weight in the filled states can be too high.", "The remaining notes are on the crystal's structure and ground state.", "The gap in r²SCAN is typically 20 to 30% too narrow, by our tests."], "caution": "The crystal's structure or ground state is in some doubt; see the notes after the results.", "structure": {"cell": {"a": 8.539, "c": 8.522}, "sites": [["Sr", "4a", 0, 0, 0], ["Y", "8d", 0.3848, 0.25, 0.125], ["S", "16e", 0.0709, 0.1744, 0.3162]], "relaxed_in": "r²SCAN", "starting_structure": "a calculated one from the Alexandria database"}, "values": {"filled_shells": {"Y 4d": {"electrons_per_atom": 1.8, "centre_eV": null, "lower_mark_eV": null, "upper_mark_eV": -0.9}, "S 3p": {"electrons_per_atom": 4.9, "centre_eV": -1.97, "lower_mark_eV": -3.5, "upper_mark_eV": -0.6}}, "shares_within_0.3_eV_of_the_valence_band_top_percent": {"S 3p": 91, "Y 4d": 4, "Sr 4d": 2, "the rest": 3}, "shares_within_0.3_eV_of_the_conduction_band_bottom_percent": {"Y 4d": 78, "Sr 4d": 8, "S 3p": 6, "the rest": 8}, "shares_of_the_highest_filled_state_percent": {"S 3p": 96, "Y 4d": 1, "the rest": 2}, "shares_of_the_lowest_empty_state_percent": {"Y 4d": 74, "Sr 4d": 14, "S 3p": 6, "the rest": 6}}, "ground_state": {"method": "r²SCAN", "program": "our DFT code", "energy_above_hull_meV_per_atom": 80, "magnetic_order": "none"}, "notes_on_the_results": {"notes": ["Part of Y 4d lies far down, among the s bands, which pull its lower mark down to −11.5 eV, and can pull its centre too, which comes out at −3.25 eV, so neither is given as a value.", "The remaining notes are on the crystal's structure and ground state.", "The crystal lies 80 meV per atom above another structure of this formula, one from the Materials Project in space group Pnma."]}, "run_times": {"this_property": ["Our DFT code, r²SCAN single point with density of states, 2 runs (14 atoms, 4×4×4 k-mesh, 9×9×9 k-mesh for the density of states): 16 s each on 16 vCPUs (AMD EPYC).", "Of these, the runs added for the analysis of the shells (methods run: r²SCAN) used 4.3 vCPU-minutes.", "Of these, the runs added for the analysis of the band edges (methods run: r²SCAN) used 4.3 vCPU-minutes.", "A calculation may also rest on runs that weren't added for it."]}}